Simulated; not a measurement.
{"title": "Selective deposition: binding and first reactions of HfCpCl₃ [trichloro(cyclopentadienyl)hafnium] on amorphous TiO₂ with 4.1 OH per nm²", "notation": "A star marks what is bound to the surface. Cp is cyclopentadienyl.", "series": [{"series": "Selective deposition: HfCpCl₃ [trichloro(cyclopentadienyl)hafnium] on each surface", "what_changes": "the surface"}, {"series": "Selective deposition: each precursor on amorphous TiO₂ with 4.1 OH per nm²", "what_changes": "the precursor"}], "method": {"slab": "The slab is a free film of fixed area, which a learned potential quenched from the melt and r²SCAN+rVV10 relaxed. Its lower part is held, and its back is bare. r²SCAN+rVV10 chose the places of three split water molecules on top, and found none of the potential's annealed forms lower. For this record DFT relaxed all but the 47 held atoms of the slab's 117 (Ti₃₆H₆O₇₅), in a periodic cell of 13.00 by 13.00 Å at 120° (1.46 nm²) that is 32.5 Å high.", "dft": "Plane-wave PAW DFT, with a cutoff of 540 eV (around which the plane waves fade out), the Γ point alone, Gaussian smearing of 0.01 eV and a dipole correction. Each gas is one molecule in a box, at the same cutoff. Structures were converged on r²SCAN+rVV10's own forces, to 0.03 eV/Å unless a doubt says otherwise, by our optimiser, in which a learned potential only chooses the next point. Each energy is then a single point with a search for lower electronic states, magnetic ones included. The values in HSE06-D3(BJ), optB88-vdW, rev-vdW-DF2 and ωB97M-V are such single points on r²SCAN+rVV10's structures, and not those methods' own minima or saddles.", "search_for_poses": "Poses of the whole molecule were proposed by the learned potential PET-MAD-S 1.6.0 and another learned potential, from 240 starts and by brief heating. DFT relaxed 6 of the lowest. The bound state is the lowest that stayed whole, of those and of the reactions' own starts, and a lower one may exist.", "search_for_reactions": "The sorts of reaction were chosen by rule, from the molecule's groups and the face's sites. Each was searched with the potential PET-MAD (PET-MAD-S 1.6, learned from r²SCAN without spin), with D3(BJ) added, from many docked starts at a few sites of each kind and from the lowest poses, by climbing from half-made bonds and by driving them. A second search with a learned potential proposed further paths. DFT followed the likeliest paths of the likeliest sorts, going by their tops and by how firmly their products are held. A product is its own path's, and a lower one may lie at another site. A saddle has a negative curvature in DFT, and was followed down on both sides. No barrier was searched for between the gas, the bound state and a path's own start. A lower path, or another reaction altogether, may exist.", "warnings": "The optimiser's points go through the program's interface for dynamics, which can warn of a trajectory's energy whenever the search jumps to an unrelated structure. A real change of electronic state at a given structure shows against its single point, and is then listed as a doubt.", "states": "All of these are r²SCAN+rVV10's, unless a key names another method. An atom's number is its place in the cell, and a bonded neighbour is any atom within about 1.3 times the sum of the covalent radii, which at a saddle can be a mere contact. Energies count from the surface before the step, with any arriving gas far away. An imaginary wavenumber is from DFT's curvature along a direction that the optimiser's model gave, so its size is a lower limit. A slab's gap and edges are those of the whole thin slab at its k-points, surface states and underside included, so they aren't the material's own. Where a molecule has no bound empty level, its LUMO is a state of its box. The dipole is the whole cell's, and is positive where its positive end is on top. Lists of vibrations hold the other atoms still, and so can give a smaller imaginary one. Positions are those of the molecule and the atoms that hold it, with the vacuum along +z."}, "known_errors": ["This method's transition states missed our check against measurements: r²SCAN+rVV10 put 18 of 19, mostly of small molecules on silicon and metals, lower against the gas than experiments do, and was off by 0.38 eV on average (76% of their mean size, or 3.7 decades in a rate at 250 °C), and rev-vdW-DF2 by 0.30 eV (59%). A second check judged r²SCAN+rVV10's mean errors by pass marks that we fixed beforehand. Its measurements are mostly of small molecules, and its desorptions mostly of weakly bound ones, near 200 K. The 55 free-energy barriers to desorption from metals were 22% off, mostly too high, which passes, but is no better than guessing one value for all (rev-vdW-DF2 was 30% off, mostly too low, and misses). Without Au and Ag r²SCAN+rVV10's error is 32%, which would miss. The 31 on bare oxides and graphite were 18% off, which passes (rev-vdW-DF2 was 29% off, and misses). The 20 prefactors of desorption were 1.5 decades off, mostly too high, which only just passes, but is no better than guessing one value for all. The 16 free-energy barriers to a first reaction on metals were 26% off, mostly too low, which misses (rev-vdW-DF2 was 26% off, mostly too low, and misses). The 14 free-energy barriers to a layer's decomposition on metals were 51% off, mostly too high, which misses, and is no better than guessing one value for all (rev-vdW-DF2 was 50% off, and misses). The worst was four times too high, in a perfect layer that left its fragments no free site, and 3 more layers gave no value. The 10 chances that a precursor reacts at a collision were 4.2 decades off, too high in 8, which misses, and is no better than guessing one value for all (rev-vdW-DF2 was 4.0 decades off, too high in 8, and misses). About half of those references are our estimates from the dose that saturates a face, whereas the calculation is for its best site. The 12 chances that H₂ or CH₄ reacts at a collision with a metal were 1.6 decades off, too high in 12, which passes (rev-vdW-DF2 was 1.0 decades off, too high in 10, and passes). The 43 full layers' densities were 27% off, which misses. On metals the outcome was right for 42 of 43 molecules that react on heating, and 18 of 27 that leave whole, which misses. Another 5 of its slowest cases hadn't ended. No rate was checked for a precursor of Mo, Ru or Hf, on a native oxide, or for any precursor on a layer.", "In r²SCAN+rVV10, 39 bound states moved by 0.02 eV on average (1% of the binding), and by 0.2 eV at most. The tops of 34 fastest reactions moved by 0.11 eV (11% of the barrier): four were lower by 0.1 to 0.5 eV, and three were higher, the worst by 0.8 and 1.2 eV. Once a slower reaction's top fell by 0.5 eV, which made it the fastest. Both searches share their potentials and their rules for sites, so they can miss the same path.", "Outside the rates, energies are electronic ones, extrapolated to no smearing, with no zero-point, thermal or entropy terms and no spin–orbit coupling. They hold for this slab and coverage, and the slab's size wasn't varied for this case.", "The face is one ideal slab, without steps, defects or impurities other than any that its description names, and it carries one such molecule in each cell.", "These are calculated steps on ideal slabs, and no forecast of whether or where a film grows, even where the methods agree. A rule that we built on such steps called 22 of 50 published cases of selective deposition rightly (44%), where always saying “no selectivity” gets 25."], "binding": {"value": {"quantity": "adsorption energy, which is negative where it binds. With its sign turned it's the barrier to desorption, if none lies in the way of adsorption", "eV": {"r²SCAN+rVV10": -1.82, "HSE06-D3(BJ)": -2.02, "optB88-vdW": -1.7, "rev-vdW-DF2": -1.45, "ωB97M-V": -1.93}, "agreement": "The slab's 5 methods with dispersion agree on the sign, and span 0.57 eV, or 31% of r²SCAN+rVV10's value."}, "relaxed_poses_above_the_lowest_in_r²SCAN+rVV10_eV": "0.00, 0.01, 0.01, 0.11, 0.71, 0.80. These are the relaxations' own energies, before any search for a lower magnetic state.", "held_by": "2 bonds between its Hf and the face's O and 1 bond between its Cl and the face's Ti", "shortest_distances_Å": {"its Hf to the face's O": 2.2, "its Cl to the face's Ti": 2.54}, "its_most_stretched_bond": "Hf–Cl, by 15%", "states": {"the surface alone": {"bonded_neighbours_Å": {"O71": "Ti43 1.76, Ti100 1.91", "O115": "H116 0.96, Ti100 1.81"}, "bader_charges_e": {"O71": -1.11, "O115": -1.13}, "gap_eV": {"r²SCAN+rVV10": 3.22, "HSE06-D3(BJ)": 4.4}, "band_edges_from_the_vacuum_eV": {"r²SCAN+rVV10": {"highest_filled": -7.81, "lowest_empty": -4.6}, "HSE06-D3(BJ)": {"highest_filled": -8.55, "lowest_empty": -4.15}}, "dipole_e_Å": 0.3}, "the free molecule": {"bonded_neighbours_Å": {"Hf118": "Cl131 2.33, Cl129 2.33, Cl130 2.33, C119 2.47, C122 2.48, C121 2.48, C120 2.48, C123 2.48"}, "bader_charges_e": {"Hf118": 2.33}, "homo_lumo_gap_eV": {"r²SCAN+rVV10": 4.69, "HSE06-D3(BJ)": 5.51}}, "the bound molecule": {"bonded_neighbours_Å": {"O71": "Ti43 1.78, Ti100 2.01, Hf118 2.23", "O115": "H116 0.96, Ti100 1.96, Hf118 2.20", "Hf118": "O115 2.20, O71 2.23, Cl129 2.41, Cl131 2.42, Cl130 2.68, C123 2.49, C122 2.50, C119 2.50, C121 2.53, C120 2.53"}, "bader_charges_e": {"O71": -1.18, "O115": -1.22, "Hf118": 2.44, "sum over the atoms from the gas": -0.02}, "gap_eV": {"r²SCAN+rVV10": 1.87, "HSE06-D3(BJ)": 2.79}, "dipole_e_Å": 0.38}}, "vibrations": {"method": "r²SCAN+rVV10, harmonic, with imaginary wavenumbers written as negative", "moving_atoms": "C5H6Cl3HfO2", "zero_point_energy_less_the_reactants_eV": 0.07, "wavenumbers_per_cm": [3837, 3255, 3243, 3234, 3220, 3206, 1473, 1471, 1399, 1397, 1290, 1155, 1092, 1089, 1042, 1039, 938, 922, 864, 861, 844, 837, 835, 785, 703, 624, 624, 515, 484, 434, 390, 336, 318, 309, 290, 275, 261, 238, 213, 187, 165, 151, 129, 120, 90, 81, 75, 48, 41, 38, 28]}, "positions_Å": "Ti43 -2.99 6.45 14.45; O71 -1.74 6.90 15.63; Ti100 -0.22 8.16 15.25; O115 -0.94 8.80 16.96; H116 -0.40 9.41 17.46; Hf118 -1.56 6.89 17.85; C119 -1.30 8.34 19.88; C120 -2.23 7.34 20.25; C121 -1.56 6.11 20.25; C122 -0.21 6.33 19.88; C123 -0.05 7.72 19.65; H124 -1.53 9.39 19.76; H125 -3.28 7.49 20.45; H126 -2.00 5.14 20.46; H127 0.55 5.58 19.75; H128 0.86 8.20 19.34; Cl129 -3.88 7.53 17.62; Cl130 0.84 6.41 16.76; Cl131 -1.96 4.53 17.57"}, "reactions": [{"sort": "exchange of its Cl with the face's O–H", "equation": "O–H* + HfCpCl₃ → O–Hf(C₅H₅)Cl₂* + HCl", "reacting_bonds": {"where_the_path's_search_began": "at an O atom bonded to two Ti, with the proton of a neighbour, an OH bonded to two Ti", "bonds_to_form": ["H117–Cl129", "Hf118–O71"], "bonds_to_break": ["O50–H117"], "bonds_free_to_break_or_stay": ["Hf118–Cl129"]}, "outcome": "One saddle was found on the path.", "values": [{"quantity": "barrier, from the bound molecule to the highest saddle", "eV": {"r²SCAN+rVV10": 0.65, "HSE06-D3(BJ)": 0.68, "optB88-vdW": 0.57, "rev-vdW-DF2": 0.57, "ωB97M-V": 0.79}, "agreement": "The slab's 5 methods with dispersion span 0.22 eV, or 34% of r²SCAN+rVV10's value."}, {"quantity": "energy of the highest saddle, from the reactants apart", "eV": {"r²SCAN+rVV10": -1.17, "HSE06-D3(BJ)": -1.34, "optB88-vdW": -1.13, "rev-vdW-DF2": -0.88, "ωB97M-V": -1.15}, "agreement": "The slab's 5 methods with dispersion agree on the sign, and span 0.46 eV, or 39% of r²SCAN+rVV10's value."}, {"quantity": "reaction energy with all the products on the surface, from the reactants apart", "eV": {"r²SCAN+rVV10": -1.31, "HSE06-D3(BJ)": -1.5, "optB88-vdW": -1.32, "rev-vdW-DF2": -1.05, "ωB97M-V": -1.41}, "agreement": "The slab's 5 methods with dispersion agree on the sign, and span 0.45 eV, or 34% of r²SCAN+rVV10's value."}, {"quantity": "reaction energy with the by-product in the gas, from the reactants apart", "eV": {"r²SCAN+rVV10": -0.77, "HSE06-D3(BJ)": -1.0, "optB88-vdW": -0.78, "rev-vdW-DF2": -0.61, "ωB97M-V": -0.85}, "agreement": "The slab's 5 methods with dispersion agree on the sign, and span 0.39 eV, or 51% of r²SCAN+rVV10's value."}, {"quantity": "desorption energy of the by-product, which includes the surface's relaxation afterwards, with no barrier searched for", "eV": {"r²SCAN+rVV10": 0.54, "HSE06-D3(BJ)": 0.5, "optB88-vdW": 0.54, "rev-vdW-DF2": 0.43, "ωB97M-V": 0.56}, "agreement": "The slab's 5 methods with dispersion agree on the sign, and span 0.13 eV, or 24% of r²SCAN+rVV10's value."}], "states": [{"state": "the path's start", "is": "a minimum", "energy_eV": -1.82, "lengths_Å": {"H117–Cl129": 2.68, "Hf118–O71": 2.23, "O50–H117": 0.97, "Hf118–Cl129": 2.68}, "bonded_neighbours_Å": {"O50": "H117 0.97, Ti55 1.91, Ti100 2.05", "O71": "Ti43 1.78, Ti100 2.01, Hf118 2.23", "H117": "O50 0.97", "Hf118": "O115 2.19, O71 2.23, Cl131 2.41, Cl130 2.42, Cl129 2.68, C119 2.49, C120 2.50, C121 2.51, C123 2.52, C122 2.53", "Cl129": "Ti100 2.54, Hf118 2.68"}, "bader_charges_e": {"O50": -1.23, "O71": -1.18, "H117": 0.63, "Hf118": 2.44, "Cl129": -0.68, "sum over the atoms from the gas": -0.02}, "gap_eV": {"r²SCAN+rVV10": 1.85, "HSE06-D3(BJ)": 2.77}, "dipole_e_Å": 0.36, "other_bonds_since_the_reactants": "Ti100–Cl129 and O115–Hf118 formed"}, {"state": "the saddle", "is": "a saddle", "energy_eV": -1.17, "lengths_Å": {"H117–Cl129": 1.42, "Hf118–O71": 2.19, "O50–H117": 1.43, "Hf118–Cl129": 3.28}, "angles_deg": {"O50–H117–Cl129": 156, "Hf118–Cl129–H117": 104, "Cl129–Hf118–O71": 68}, "imaginary_wavenumber_per_cm": 277, "bonded_neighbours_Å": {"O50": "Ti55 1.83, Ti100 1.92", "O71": "Ti43 1.82, Ti100 2.01, Hf118 2.19", "H117": "Cl129 1.42", "Hf118": "O115 2.11, O71 2.19, Cl131 2.37, Cl130 2.41, C119 2.49, C120 2.49, C121 2.51, C123 2.52, C122 2.54", "Cl129": "H117 1.42, Ti100 2.96"}, "bader_charges_e": {"O50": -1.15, "O71": -1.21, "H117": 0.47, "Hf118": 2.44, "Cl129": -0.52}, "gap_eV": {"r²SCAN+rVV10": 2.27, "HSE06-D3(BJ)": 3.22}, "dipole_e_Å": 0.61, "other_bonds_since_the_reactants": "Ti100–Cl129 and O115–Hf118 formed"}, {"state": "the path's end", "is": "a minimum", "energy_eV": -1.31, "lengths_Å": {"H117–Cl129": 1.3, "Hf118–O71": 2.2, "O50–H117": 2.83, "Hf118–Cl129": 3.39}, "bonded_neighbours_Å": {"O50": "Ti55 1.77, Ti100 1.85", "O71": "Ti43 1.82, Ti100 2.02, Hf118 2.20", "H117": "Cl129 1.30", "Hf118": "O115 2.08, O71 2.20, Cl131 2.36, Cl130 2.41, C120 2.50, C119 2.50, C121 2.51, C123 2.52, C122 2.54", "Cl129": "H117 1.30"}, "bader_charges_e": {"O50": -1.09, "O71": -1.22, "H117": 0.38, "Hf118": 2.44, "Cl129": -0.37}, "gap_eV": {"r²SCAN+rVV10": 2.46, "HSE06-D3(BJ)": 3.39}, "dipole_e_Å": 0.73, "other_bonds_since_the_reactants": "O115–Hf118 formed"}, {"state": "the surface after the step", "is": "a minimum", "lengths_Å": {"Hf118–O71": 2.2}, "bonded_neighbours_Å": {"O50": "Ti55 1.79, Ti100 1.82", "O71": "Ti43 1.83, Ti100 2.02, Hf118 2.20", "Hf118": "O115 2.06, O71 2.20, Cl130 2.37, Cl131 2.39, C120 2.50, C121 2.51, C123 2.51, C122 2.52, C119 2.53"}, "bader_charges_e": {"O50": -1.09, "O71": -1.22, "Hf118": 2.43}, "gap_eV": {"r²SCAN+rVV10": 2.58, "HSE06-D3(BJ)": 3.52}, "band_edges_from_the_vacuum_eV": {"r²SCAN+rVV10": {"highest_filled": -6.48, "lowest_empty": -3.9}, "HSE06-D3(BJ)": {"highest_filled": -6.96, "lowest_empty": -3.44}}, "dipole_e_Å": 0.85, "other_bonds_since_the_reactants": "O115–Hf118 formed"}, {"state": "the leaving gas", "is": "a molecule of HCl", "lengths_Å": {"H117–Cl129": 1.28}, "bonded_neighbours_Å": {"H117": "Cl129 1.28", "Cl129": "H117 1.28"}, "bader_charges_e": {"H117": 0.29, "Cl129": -0.29}, "homo_lumo_gap_eV": {"r²SCAN+rVV10": 7.77, "HSE06-D3(BJ)": 8.29}}], "vibrations_at_its_top": {"method": "r²SCAN+rVV10, harmonic, with imaginary wavenumbers written as negative", "moving_atoms": "C5H7Cl3HfO3", "zero_point_energy_less_the_reactants_eV": -0.07, "wavenumbers_per_cm": [3857, 3252, 3240, 3230, 3218, 3202, 1475, 1470, 1398, 1396, 1387, 1290, 1154, 1092, 1089, 1045, 1037, 936, 925, 902, 864, 861, 848, 840, 838, 816, 730, 686, 624, 623, 614, 534, 501, 455, 438, 343, 336, 324, 307, 293, 278, 253, 203, 189, 166, 150, 124, 104, 100, 88, 74, 71, 52, 46, 38, 25, -215]}, "positions_Å": {"the saddle": "Ti43 -2.94 6.44 14.44; O50 0.64 6.95 13.89; Ti55 1.51 7.27 12.32; O71 -1.66 6.91 15.64; Ti100 -0.19 8.17 15.12; H117 1.08 6.21 15.03; Hf118 -1.55 6.83 17.83; C119 -0.12 5.91 19.66; C120 0.26 7.26 19.50; C121 -0.83 8.07 19.89; C122 -1.88 7.22 20.32; C123 -1.45 5.89 20.16; H124 0.47 5.05 19.41; H125 1.21 7.60 19.12; H126 -0.87 9.15 19.87; H127 -2.86 7.54 20.64; H128 -2.04 5.01 20.35; Cl129 1.28 5.95 16.41; Cl130 -1.88 4.49 17.37; Cl131 -3.79 7.57 17.84", "the surface after the step": "Ti43 -2.95 6.45 14.43; O50 0.57 6.96 13.80; Ti55 1.52 7.27 12.31; O71 -1.66 6.90 15.65; Ti100 -0.11 8.06 15.07; Hf118 -1.58 6.66 17.83; C119 -0.89 5.66 20.05; C120 -0.08 6.80 19.83; C121 -0.92 7.94 19.88; C122 -2.23 7.51 20.11; C123 -2.22 6.09 20.19; H124 -0.55 4.64 20.05; H125 0.99 6.79 19.66; H126 -0.61 8.97 19.76; H127 -3.11 8.14 20.16; H128 -3.09 5.46 20.33; Cl130 -1.00 4.44 17.25; Cl131 -3.92 7.07 17.55"}}, {"sort": "scission of its Hf–Cl bond", "equation": "HfCpCl₃ → Hf(C₅H₅)Cl₂* + Cl*", "reacting_bonds": {"where_the_path's_search_began": "with the molecule's Hf brought to an O atom bonded to two Ti, and its Cl to a Ti atom bonded to five O, across the bond between those", "bonds_to_form": ["Hf118–O71", "Cl129–Ti100"], "bonds_to_break": ["Hf118–Cl129"], "bonds_free_to_break_or_stay": ["O71–Ti100"]}, "outcome": "One saddle was found on the path.", "doubts": ["Some of these results are doubtful; see the notes after them."], "values": [{"quantity": "barrier, from the bound molecule to the highest saddle", "eV": {"r²SCAN+rVV10": 0.39, "HSE06-D3(BJ)": 0.36, "optB88-vdW": 0.34, "rev-vdW-DF2": 0.35, "ωB97M-V": 0.43}, "agreement": "The slab's 5 methods with dispersion span 0.09 eV, or 23% of r²SCAN+rVV10's value."}, {"quantity": "energy of the highest saddle, from the reactants apart", "eV": {"r²SCAN+rVV10": -1.43, "HSE06-D3(BJ)": -1.66, "optB88-vdW": -1.37, "rev-vdW-DF2": -1.1, "ωB97M-V": -1.51}, "agreement": "The slab's 5 methods with dispersion agree on the sign, and span 0.56 eV, or 39% of r²SCAN+rVV10's value."}, {"quantity": "reaction energy with all the products on the surface, from the reactants apart", "eV": {"r²SCAN+rVV10": -1.46, "HSE06-D3(BJ)": -1.7, "optB88-vdW": -1.39, "rev-vdW-DF2": -1.12, "ωB97M-V": -1.54}, "agreement": "The slab's 5 methods with dispersion agree on the sign, and span 0.58 eV, or 40% of r²SCAN+rVV10's value."}], "states": [{"state": "the saddle", "is": "a saddle", "energy_eV": -1.43, "lengths_Å": {"Hf118–O71": 2.16, "Cl129–Ti100": 2.38, "Hf118–Cl129": 3.55, "O71–Ti100": 2.09}, "angles_deg": {"Cl129–Hf118–O71": 55, "Ti100–O71–Hf118": 102, "Hf118–Cl129–Ti100": 64, "O71–Ti100–Cl129": 81}, "imaginary_wavenumber_per_cm": 20, "bonded_neighbours_Å": {"O71": "Ti43 1.81, Ti100 2.09, Hf118 2.16", "Ti100": "O89 1.79, O11 1.87, O115 1.96, O50 2.07, O71 2.09, Cl129 2.38", "Hf118": "O115 2.14, O71 2.16, Cl131 2.37, Cl130 2.41, C119 2.47, C120 2.49, C121 2.52, C123 2.52, C122 2.55", "Cl129": "Ti100 2.38"}, "bader_charges_e": {"O71": -1.22, "Ti100": 2.33, "Hf118": 2.46, "Cl129": -0.66, "sum over the atoms from the gas": 0.04}, "gap_eV": {"r²SCAN+rVV10": 2.08, "HSE06-D3(BJ)": 3.03}, "dipole_e_Å": 0.46, "other_bonds_since_the_reactants": "O115–Hf118 formed"}, {"state": "the path's end", "is": "a minimum", "energy_eV": -1.46, "lengths_Å": {"Hf118–O71": 2.14, "Cl129–Ti100": 2.36, "Hf118–Cl129": 3.85, "O71–Ti100": 2.12}, "bonded_neighbours_Å": {"O71": "Ti43 1.83, Ti100 2.12, Hf118 2.14", "Ti100": "O89 1.78, O11 1.88, O115 1.96, O50 2.08, O71 2.12, Cl129 2.36", "Hf118": "O71 2.14, O115 2.14, Cl131 2.38, Cl130 2.41, C119 2.47, C120 2.49, C123 2.51, C121 2.51, C122 2.53", "Cl129": "Ti100 2.36"}, "bader_charges_e": {"O71": -1.23, "Ti100": 2.32, "Hf118": 2.46, "Cl129": -0.65, "sum over the atoms from the gas": 0.05}, "gap_eV": {"r²SCAN+rVV10": 2.14, "HSE06-D3(BJ)": 3.08}, "dipole_e_Å": 0.5, "other_bonds_since_the_reactants": "O115–Hf118 formed"}], "notes_on_the_results": {"doubts": ["Its product is only a shoulder just past the saddle, and no settled form of it was found.", "At the saddle none of the step's own bonds is clearly forming or breaking: each is either well beyond a bond's length or little changed by the unstable mode, in which Cl130 moves most. So it's either a very loose saddle or that of another motion on the way, such as a group's turning. Values that rest on it are this path's, and a better path may lie lower."]}}, {"sort": "exchange of its C₅H₅ with the face's O–H", "equation": "O–H* + HfCpCl₃ → O–HfCl₃* + CpH", "reacting_bonds": {"where_the_path's_search_began": "at an O atom bonded to two Ti, with the proton of a neighbour, an OH bonded to one Ti", "bonds_to_form": ["H116–C119", "Hf118–O71"], "bonds_to_break": ["O115–H116"], "bonds_free_to_break_or_stay": ["Hf118–C119", "Hf118–C120", "Hf118–C121", "Hf118–C122", "Hf118–C123"]}, "outcome": "One saddle was found on the path. The product has a lower form, which DFT relaxed from another start, and the way to it wasn't calculated.", "values": [{"quantity": "barrier, from the bound molecule to the highest saddle", "eV": {"r²SCAN+rVV10": 1.17, "HSE06-D3(BJ)": 1.21, "optB88-vdW": 0.99, "rev-vdW-DF2": 1.0, "ωB97M-V": 1.5}, "agreement": "The slab's 5 methods with dispersion span 0.51 eV, or 44% of r²SCAN+rVV10's value."}, {"quantity": "energy of the highest saddle, from the reactants apart", "eV": {"r²SCAN+rVV10": -0.65, "HSE06-D3(BJ)": -0.81, "optB88-vdW": -0.71, "rev-vdW-DF2": -0.45, "ωB97M-V": -0.44}, "agreement": "The slab's 5 methods with dispersion agree on the sign, and span 0.37 eV, or 57% of r²SCAN+rVV10's value."}, {"quantity": "reaction energy with all the products on the surface, from the reactants apart", "eV": {"r²SCAN+rVV10": -1.11, "HSE06-D3(BJ)": -1.3, "optB88-vdW": -1.22, "rev-vdW-DF2": -0.9, "ωB97M-V": -1.13}, "agreement": "The slab's 5 methods with dispersion agree on the sign, and span 0.40 eV, or 36% of r²SCAN+rVV10's value."}, {"quantity": "reaction energy with the by-product in the gas, from the reactants apart", "eV": {"r²SCAN+rVV10": -0.47, "HSE06-D3(BJ)": -0.68, "optB88-vdW": -0.61, "rev-vdW-DF2": -0.42, "ωB97M-V": -0.47}, "agreement": "The slab's 5 methods with dispersion agree on the sign, and span 0.26 eV, or 55% of r²SCAN+rVV10's value."}, {"quantity": "the same, with the product in its settled form", "eV": {"r²SCAN+rVV10": -0.99, "HSE06-D3(BJ)": -1.23, "optB88-vdW": -1.11, "rev-vdW-DF2": -0.92, "ωB97M-V": -1.0}, "agreement": "The slab's 5 methods with dispersion agree on the sign, and span 0.31 eV, or 31% of r²SCAN+rVV10's value."}, {"quantity": "desorption energy of the by-product, which includes the surface's relaxation afterwards, with no barrier searched for", "eV": {"r²SCAN+rVV10": 0.64, "HSE06-D3(BJ)": 0.62, "optB88-vdW": 0.6, "rev-vdW-DF2": 0.48, "ωB97M-V": 0.66}, "agreement": "The slab's 5 methods with dispersion agree on the sign, and span 0.18 eV, or 28% of r²SCAN+rVV10's value."}], "states": [{"state": "the saddle", "is": "a saddle", "energy_eV": -0.65, "lengths_Å": {"H116–C119": 1.32, "Hf118–O71": 2.06, "O115–H116": 1.32, "Hf118–C119": 3.52, "Hf118–C120": 3.15, "Hf118–C121": 2.54, "Hf118–C122": 2.68, "Hf118–C123": 3.32}, "angles_deg": {"O115–H116–C119": 160, "Hf118–C119–H116": 46, "C119–Hf118–O71": 122, "C120–Hf118–O71": 135, "C121–Hf118–O71": 160, "C122–Hf118–O71": 148, "C123–Hf118–O71": 127}, "imaginary_wavenumber_per_cm": 958, "bonded_neighbours_Å": {"O71": "Ti43 1.79, Ti100 2.18, Hf118 2.06", "O115": "Ti100 1.84, Hf118 2.07", "H116": "C119 1.32", "Hf118": "O71 2.06, O115 2.07, Cl129 2.36, Cl131 2.38, Cl130 2.69, C121 2.54, C122 2.68", "C119": "H124 1.08, H116 1.32, C123 1.44, C120 1.44", "C120": "H125 1.08, C121 1.39, C119 1.44", "C121": "H126 1.08, C120 1.39, C122 1.45, Hf118 2.54", "C122": "H127 1.08, C123 1.38, C121 1.45, Hf118 2.68", "C123": "H128 1.08, C122 1.38, C119 1.44"}, "bader_charges_e": {"O71": -1.21, "O115": -1.16, "H116": 0.41, "Hf118": 2.52, "C119": -0.18, "C120": -0.03, "C121": -0.23, "C122": -0.17, "C123": -0.03}, "gap_eV": {"r²SCAN+rVV10": 1.72, "HSE06-D3(BJ)": 2.58}, "dipole_e_Å": 0.27, "other_bonds_since_the_reactants": "Ti100–Cl130 formed"}, {"state": "the path's end", "is": "a minimum", "energy_eV": -1.11, "lengths_Å": {"H116–C119": 1.09, "Hf118–O71": 2.03, "O115–H116": 2.39, "Hf118–C119": 3.56, "Hf118–C120": 3.06, "Hf118–C121": 2.65, "Hf118–C122": 2.86, "Hf118–C123": 3.36}, "bonded_neighbours_Å": {"O71": "Ti43 1.78, Ti100 2.25, Hf118 2.03", "O115": "Ti100 1.79, Hf118 1.99", "H116": "C119 1.09", "Hf118": "O115 1.99, O71 2.03, Cl129 2.36, Cl131 2.40, Cl130 2.69, C121 2.65, C122 2.86", "C119": "H116 1.09, H124 1.10, C123 1.49, C120 1.49", "C120": "H125 1.08, C121 1.36, C119 1.49", "C121": "H126 1.08, C120 1.36, C122 1.47, Hf118 2.65", "C122": "H127 1.08, C123 1.35, C121 1.47, Hf118 2.86", "C123": "H128 1.08, C122 1.35, C119 1.49"}, "bader_charges_e": {"O71": -1.2, "O115": -1.13, "H116": 0.09, "Hf118": 2.54, "C119": 0.01, "C120": -0.05, "C121": -0.18, "C122": -0.11, "C123": -0.03}, "gap_eV": {"r²SCAN+rVV10": 2.33, "HSE06-D3(BJ)": 3.26}, "dipole_e_Å": 0.66, "other_bonds_since_the_reactants": "Ti100–Cl130 and O115–Hf118 formed"}, {"state": "the surface after the step", "is": "a minimum", "lengths_Å": {"Hf118–O71": 2.25}, "bonded_neighbours_Å": {"O71": "Ti43 1.78, Ti100 2.05, Hf118 2.25", "O115": "Ti100 1.80, Hf118 1.96", "Hf118": "O115 1.96, O71 2.25, Cl131 2.33, Cl129 2.35, Cl130 2.36"}, "bader_charges_e": {"O71": -1.22, "O115": -1.13, "Hf118": 2.51}, "gap_eV": {"r²SCAN+rVV10": 2.69, "HSE06-D3(BJ)": 3.72}, "band_edges_from_the_vacuum_eV": {"r²SCAN+rVV10": {"highest_filled": -8.15, "lowest_empty": -5.46}, "HSE06-D3(BJ)": {"highest_filled": -8.76, "lowest_empty": -5.04}}, "dipole_e_Å": -0.39, "other_bonds_since_the_reactants": "O115–Hf118 formed, and O11–Ti79 parted"}, {"state": "the settled product", "bonded_neighbours_Å": {"O71": "Ti43 1.83, Ti100 2.09, Hf118 2.12", "O115": "H117 0.96, Ti100 2.05, Hf118 2.06", "Hf118": "O115 2.06, O71 2.12, Cl129 2.32, Cl131 2.33, Cl130 2.35"}, "bader_charges_e": {"O71": -1.24, "O115": -1.27, "Hf118": 2.53}, "gap_eV": {"r²SCAN+rVV10": 3.23, "HSE06-D3(BJ)": 4.36}, "dipole_e_Å": 0.04}]}], "rates": {"about": "Rates are by transition-state theory, from each named method's energies on r²SCAN+rVV10's structures, with a value for each temperature. The spread is the range of the methods' logarithms. rev-vdW-DF2 and optB88-vdW are close kin, so their agreement shows little. Gases are ideal, with their translation, rigid rotation, symmetry number and spin. Calculated vibrations are r²SCAN+rVV10's harmonic ones, of the whole molecule and of the surface's light atoms that it engages. A small imaginary one counts as real, and any under 50 cm⁻¹ is raised to that. Estimated vibrations come from a rule of ours, which turns a gas's rigid motions into soft vibrations and is fitted to calculated ones, so their prefactors are only typical ones. On 919 calculated states, most of them outside that fit, it misses the free energy's thermal part by 12% on average (about 13-fold in a rate at 280 °C), and by far more with bulky ligands, so it's shifted to match a like calculated state where there is one. Every site is taken to cover 0.2 nm², to match the calculated one, to ignore its neighbours and to trap each molecule that strikes it while it's empty. Desorption follows from that by detailed balance. “At once” marks a constant over kT/h, about 10¹³ s⁻¹, where this theory fails and no spread is given. A reaction's rate is how fast an unreacted site is converted for good, if that were its only reaction. A product can fall back until its by-product leaves, or until a further step uses it up, which is assumed to take a second. Only the time that a site spends unreacted is counted, so a rate can exceed that step's. The rate includes the wait for a molecule, so it can't exceed the collisions, and methods that all reach that limit may still differ on the barrier. Tunnelling, other conformers and a weakly bound molecule's free gliding are left out, so the spread isn't the whole error. These are single steps on an ideal face, and not rates of growth.", "celsius": [150, 250, 350, 450], "gas_pressure_Pa": 10, "log10_collisions_with_a_site_per_second": [4.1, 4.1, 4.1, 4.0], "the_whole_molecule": {"vibrations": "calculated", "entropy_of_adsorption_J_per_mol_K_at_250_C_and_1_bar": -217, "desorption": {"log10_prefactor_per_second_at_250_C": 19.2, "arrhenius_activation_energy_eV_at_250_C": {"r²SCAN+rVV10": 1.69, "rev-vdW-DF2": 1.32, "optB88-vdW": 1.57, "HSE06-D3(BJ)": 1.89, "ωB97M-V": 1.81}, "log10_rate_constant_per_second": {"r²SCAN+rVV10": [-1.0, 2.9, 5.5, 7.3], "rev-vdW-DF2": [3.4, 6.4, 8.5, 9.9], "optB88-vdW": [0.4, 4.0, 6.4, 8.2], "HSE06-D3(BJ)": [-3.3, 1.0, 3.9, 6.0], "ωB97M-V": [-2.3, 1.8, 4.6, 6.6], "spread": [6.7, 5.4, 4.6, 3.9]}}, "log10_share_of_sites_taken_if_it_did_not_react": {"r²SCAN+rVV10": [0.0, 0.0, -1.5, -3.3], "rev-vdW-DF2": [-0.1, -2.4, -4.4, -5.9], "optB88-vdW": [0.0, -0.3, -2.4, -4.1], "HSE06-D3(BJ)": [0.0, 0.0, -0.2, -2.0], "ωB97M-V": [0.0, 0.0, -0.6, -2.5], "spread": [0.1, 2.4, 4.2, 3.9]}}, "reactions": [{"equation": "O–H* + HfCpCl₃ → O–Hf(C₅H₅)Cl₂* + HCl", "vibrations": "calculated and estimated", "over_its_transition_state_from_the_bound_molecule": {"log10_prefactor_per_second_at_250_C": 13.0, "arrhenius_activation_energy_eV_at_250_C": {"r²SCAN+rVV10": 0.53, "rev-vdW-DF2": 0.44, "optB88-vdW": 0.45, "HSE06-D3(BJ)": 0.56, "ωB97M-V": 0.66}, "log10_rate_constant_per_second": {"r²SCAN+rVV10": [6.8, 8.0, 8.8, 9.4], "rev-vdW-DF2": [7.8, 8.8, 9.5, 10.0], "optB88-vdW": [7.7, 8.7, 9.4, 9.9], "HSE06-D3(BJ)": [6.4, 7.7, 8.5, 9.2], "ωB97M-V": [5.1, 6.6, 7.7, 8.4], "spread": [2.7, 2.2, 1.8, 1.6]}}, "log10_reverse_rate_constant_per_second": {"r²SCAN+rVV10": [11.0, 11.4, 11.7, 11.9], "rev-vdW-DF2": [10.8, 11.2, 11.5, 11.7], "optB88-vdW": [10.4, 10.9, 11.3, 11.5], "HSE06-D3(BJ)": [10.7, 11.2, 11.5, 11.7], "ωB97M-V": [9.6, 10.2, 10.7, 11.1], "spread": [1.4, 1.2, 1.0, 0.8]}, "desorption_of_its_by_product": {"log10_prefactor_per_second_at_250_C": 16.0, "arrhenius_activation_energy_eV_at_250_C": {"r²SCAN+rVV10": 0.51, "rev-vdW-DF2": 0.4, "optB88-vdW": 0.51, "HSE06-D3(BJ)": 0.46, "ωB97M-V": 0.53}, "log10_rate_constant_per_second": {"r²SCAN+rVV10": [9.9, 11.1, 11.9, 12.4], "rev-vdW-DF2": [11.2, 12.1, 12.7, 13.2], "optB88-vdW": [9.9, 11.1, 11.9, 12.4], "HSE06-D3(BJ)": [10.4, 11.5, 12.2, 12.7], "ωB97M-V": [9.7, 10.9, 11.7, 12.3], "spread": [1.5, 1.2, 1.0, 0.9]}}, "log10_chance_that_a_colliding_molecule_reacts_before_it_leaves": {"r²SCAN+rVV10": [0.0, 0.0, 0.0, 0.0], "rev-vdW-DF2": [0.0, 0.0, 0.0, -0.3], "optB88-vdW": [0.0, 0.0, 0.0, 0.0], "HSE06-D3(BJ)": [0.0, 0.0, 0.0, 0.0], "ωB97M-V": [0.0, 0.0, 0.0, 0.0], "spread": [0.0, 0.0, 0.0, 0.3]}, "log10_rate_per_site_per_second_if_it_were_the_only_reaction": {"r²SCAN+rVV10": [4.1, 4.1, 4.1, 4.0], "rev-vdW-DF2": [4.1, 4.1, 4.0, 3.7], "optB88-vdW": [4.1, 4.1, 4.1, 4.0], "HSE06-D3(BJ)": [4.1, 4.1, 4.1, 4.0], "ωB97M-V": [4.1, 4.1, 4.1, 4.0], "spread": [0.0, 0.0, 0.1, 0.3]}}, {"equation": "HfCpCl₃ → Hf(C₅H₅)Cl₂* + Cl*", "note": "By r²SCAN+rVV10 at 150 °C its product mostly falls back, so its rate rests on the assumed further step, and would be higher if that is quicker.", "vibrations": "calculated", "over_its_transition_state_from_the_bound_molecule": {"log10_prefactor_per_second_at_250_C": 12.5, "log10_rate_constant_per_second": {"r²SCAN+rVV10": [7.9, 8.8, 9.4, 9.8], "rev-vdW-DF2": [8.4, 9.2, 9.7, 10.1], "optB88-vdW": [8.6, 9.3, 9.9, 10.2], "HSE06-D3(BJ)": [8.3, 9.1, 9.7, 10.1], "ωB97M-V": [7.5, 8.5, 9.1, 9.6], "spread": [1.1, 0.8, 0.8, 0.6]}}, "log10_rate_per_site_per_second_if_it_were_the_only_reaction": {"r²SCAN+rVV10": [-3.9, -3.1, -4.0, -5.5], "rev-vdW-DF2": [-3.6, -5.2, -6.7, -7.8], "optB88-vdW": [-3.3, -2.9, -4.5, -5.9], "HSE06-D3(BJ)": [-3.4, -2.7, -2.5, -3.8], "ωB97M-V": [-4.3, -3.4, -3.5, -4.9], "spread": [1.0, 2.5, 4.2, 4.0]}}, {"equation": "O–H* + HfCpCl₃ → O–HfCl₃* + CpH", "vibrations": "calculated and estimated", "over_its_transition_state_from_the_bound_molecule": {"log10_prefactor_per_second_at_250_C": 12.5, "log10_rate_constant_per_second": {"r²SCAN+rVV10": [-0.7, 1.8, 3.5, 4.8], "rev-vdW-DF2": [1.3, 3.5, 4.9, 6.0], "optB88-vdW": [1.4, 3.5, 5.0, 6.0], "HSE06-D3(BJ)": [-1.2, 1.5, 3.2, 4.5], "ωB97M-V": [-4.6, -1.3, 0.9, 2.5], "spread": [6.0, 4.8, 4.1, 3.5]}}, "log10_rate_per_site_per_second_if_it_were_the_only_reaction": {"r²SCAN+rVV10": [-0.7, 1.8, 2.1, 1.5], "rev-vdW-DF2": [1.2, 1.1, 0.5, 0.1], "optB88-vdW": [1.4, 3.2, 2.6, 1.9], "HSE06-D3(BJ)": [-1.2, 1.5, 3.0, 2.6], "ωB97M-V": [-4.6, -1.3, 0.3, 0.0], "spread": [6.0, 4.5, 2.7, 2.6]}}]}, "notes_on_the_results": {"doubts": ["This is one patch of 1.5 nm² of one glass, whose sites differ from each other and from other patches'. It has a hollow about 5 Å deep. In r²SCAN+rVV10 its three water molecules gain 1.35, 1.05 and 0.44 eV in turn, so the last is too weakly bound to stay even in moist air, and the second would probably desorb in a hot, dry reactor."]}, "run_times": ["placing of the adsorbate's starts, by geometry alone: 4 s on 4 vCPUs (Intel Xeon).", "relaxations with a learned potential, and not DFT, 2 runs (131 atoms): 2 to 40 s each on one shared H100.", "anneals by molecular dynamics, and relaxations with a learned potential, and not DFT, 4 runs (120 to 131 atoms): 34 to 70 s each on one shared H100.", "search for poses with the learned potential PET-MAD-S 1.6.0 and D3 (131 atoms): 1,764 s on 16 vCPUs (Intel Xeon).", "r²SCAN+rVV10 relaxation, with the learned potential PET-MAD choosing the steps, 15 runs (117 to 131 atoms): 49 to 647 s each on 16 vCPUs (AMD EPYC, Intel Xeon).", "r²SCAN+rVV10 single point, with a search for lower electronic states, 19 runs (117 to 131 atoms): 98 to 924 s each on 16 vCPUs (AMD EPYC, Intel Xeon).", "r²SCAN+rVV10 relaxation of a molecule in the DFT code, with the learned potential PET-MAD choosing the steps, 3 runs (2 to 14 atoms): 18 to 64 s each on 8 vCPUs (AMD EPYC, Intel Xeon).", "r²SCAN+rVV10 single point of a molecule in the DFT code, with a search for lower electronic states, 3 runs (2 to 14 atoms): 15 to 67 s each on 8 vCPUs (AMD EPYC, Intel Xeon).", "search for the step's paths with the learned potential PET-MAD and D3(BJ), 3 runs (131 atoms): 3,580 to 6,428 s each on 32 vCPUs (AMD EPYC, Intel Xeon).", "first guesses at the step's saddles with the learned potential PET-MAD and D3(BJ), 3 runs (131 atoms): 331 to 438 s each on 16 vCPUs (AMD EPYC, Intel Xeon).", "searches for saddles and their ends with a learned potential, and not DFT, 9 runs (131 atoms): 17 to 250 s each on one shared H100.", "turning groups about their bonds, with no energies, 3 runs: 2 s each on 4 vCPUs (AMD EPYC).", "checks of the proposed structures with the learned potential PET-MAD and D3(BJ), 3 runs (131 atoms): 345 to 578 s each on 8 vCPUs (Intel Xeon).", "r²SCAN+rVV10 search for saddles and their ends in the DFT code, with the learned potential PET-MAD choosing the steps, 3 runs (131 atoms): 1,110 to 2,318 s each on 32 vCPUs (AMD EPYC, Intel Xeon).", "rev-vdW-DF2 single point of a molecule in the DFT code, with a search for lower electronic states, 3 runs (2 to 14 atoms): 26 to 131 s each on 8 vCPUs (AMD EPYC, Intel Xeon).", "optB88-vdW single point of a molecule in the DFT code, with a search for lower electronic states, 3 runs (2 to 14 atoms): 26 to 129 s each on 8 vCPUs (AMD EPYC, Intel Xeon).", "HSE06-D3(BJ) single point of a molecule in the DFT code, with a search for lower electronic states (14 atoms): 14 s on one H100.", "ωB97M-V single point of a molecule in the DFT code, with a search for lower electronic states (14 atoms): 28 s on one H100.", "rev-vdW-DF2 single point, with a search for lower electronic states, 3 runs (117 to 131 atoms): 51 to 82 s each on 16 vCPUs (AMD EPYC, Intel Xeon).", "optB88-vdW single point, with a search for lower electronic states, 3 runs (117 to 131 atoms): 52 to 64 s each on 16 vCPUs (AMD EPYC).", "HSE06-D3(BJ) single point, with a search for lower electronic states (117 atoms): 23 s on one H200.", "ωB97M-V single point, with a search for lower electronic states (117 atoms): 44 s on one H200.", "rev-vdW-DF2 single points on 3 structures in the DFT code, with a search for lower electronic states (131 atoms): 266 s on 16 vCPUs (AMD EPYC).", "optB88-vdW single points on 3 structures in the DFT code, with a search for lower electronic states (131 atoms): 373 s on 16 vCPUs (Intel Xeon).", "HSE06-D3(BJ) single points on 3 structures in the DFT code, with a search for lower electronic states (131 atoms): 2,761 s on 16 vCPUs (Intel Xeon).", "ωB97M-V single points on 3 structures in the DFT code, with a search for lower electronic states (131 atoms): 6,920 s on 16 vCPUs (AMD EPYC).", "HSE06-D3(BJ) single point of a molecule in the DFT code, with a search for lower electronic states, 2 runs (2 to 11 atoms): 33 to 54 s each on 8 vCPUs (AMD EPYC, Intel Xeon).", "ωB97M-V single point of a molecule in the DFT code, with a search for lower electronic states, 2 runs (2 to 11 atoms): 75 to 113 s each on 8 vCPUs (AMD EPYC, Intel Xeon).", "rev-vdW-DF2 single points on 4 structures in the DFT code, with a search for lower electronic states, 2 runs (131 atoms): 326 to 536 s each on 16 vCPUs (AMD EPYC).", "optB88-vdW single points on 4 structures in the DFT code, with a search for lower electronic states, 2 runs (131 atoms): 477 to 567 s each on 16 vCPUs (AMD EPYC, Intel Xeon).", "HSE06-D3(BJ) single points on 4 structures in the DFT code, with a search for lower electronic states, 2 runs (131 atoms): 1,808 to 5,659 s each on 16 vCPUs (AMD EPYC, Intel Xeon).", "ωB97M-V single points on 4 structures in the DFT code, with a search for lower electronic states, 2 runs (131 atoms): 6,868 to 9,178 s each on 16 vCPUs (AMD EPYC, Intel Xeon).", "r²SCAN+rVV10 force constants by finite differences in the DFT code, 14 runs (117 to 131 atoms): 318 to 2,486 s each on 16 vCPUs (AMD EPYC, Intel Xeon).", "r²SCAN+rVV10 force constants by finite differences in the DFT code (14 atoms): 839 s on 8 vCPUs (Intel Xeon).", "HSE06-D3(BJ) single point, with a search for lower electronic states, 2 runs (120 to 131 atoms): 521 to 525 s each on 16 vCPUs (AMD EPYC, Intel Xeon).", "ωB97M-V single point, with a search for lower electronic states, 2 runs (120 to 131 atoms): 1,411 to 6,572 s each on 16 vCPUs (AMD EPYC, Intel Xeon)."]}